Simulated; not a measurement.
{"formula": "LaAgGe2S6", "space_group": "C2/c", "property": "refractive index and optical absorption", "method": {"name": "r²SCAN by independent particles, moved to HSE06's gap, without excitons, local fields, phonons or spin–orbit coupling", "program": "dft", "known_error": "In our tests on 54 crystals with direct gaps over 1.2 eV, it missed the refractive index measured below the gap by 3% on average, while Abbe numbers were about a quarter too high, and absorption near the edge was often only half the measured."}, "notes": ["r²SCAN misplaces the f levels of La, so the transitions from or to them are unreliable.", "The onsets share the error of HSE06's gap. In our tests on 80 compounds of Cu or Ag, HSE06 missed the measured gap by 0.35 eV on average, and was usually too narrow.", "Coordinates of k are in the reciprocal axes of the conventional cell.", "The remaining notes are on the crystal's structure and ground state.", "r²SCAN puts Cu's and Ag's filled d levels too high, so such a compound's gap is typically 0.6 to 1.1 eV too narrow, and can close."], "structure": {"cell": {"a": 13.208, "b": 11.428, "c": 6.865, "beta": 111.1}, "sites": [["Ag", "4e", 0, 0.2691, 0.25], ["La", "4e", 0, 0.852, 0.25], ["Ge", "8f", 0.2026, 0.4318, 0.728], ["S", "8f", 0.1192, 0.0606, 0.1607], ["S", "8f", 0.1311, 0.428, 0.9838], ["S", "8f", 0.1453, 0.2601, 0.588]], "relaxed_in": "r²SCAN", "starting_structure": "a calculated one from the Alexandria database"}, "values": {"refractive_index_at_long_wavelengths": 2.48, "electronic_permittivity": 6.15, "refractive_index_at_589_nm": 2.68, "refractive_index_at_589_nm_by_polarisation": {"along b": 2.64, "at 35° from a": 2.65, "at 14° from c": 2.74}, "birefringence_at_long_wavelengths": 0.096, "birefringence_at_589_nm": 0.108, "abbe_number": null, "onset_of_direct_absorption_at_1_per_μm_eV": 2.69, "onset_above_band_gap_eV": 0.18, "onset_of_direct_absorption_at_10_per_μm_eV": 3.0, "direct_absorption_at_589_nm_per_μm": 0, "efficiency_of_an_ideal_solar_cell_0.5_μm_thick_by_direct_absorption_percent": 8.4}, "ground_state": {"method": "r²SCAN", "program": "dft", "energy_above_hull_meV_per_atom": 86, "magnetic_order": "none"}, "notes_on_the_results": {"notes": ["Every transition is moved up by 0.69 eV, which makes the least direct gap 2.66 eV, as in HSE06. The band gap in HSE06 is 2.51 eV, and without phonons nothing is absorbed between the two.", "The transition across r²SCAN's least direct gap, at a point near k = (0.52, 0, −0.18), is weak: its Kane energy 2|p|²/m is 0.25 eV, as a mean over polarisations. The first transition at that point whose mean Kane energy is 1 eV or more lies 1.67 eV higher.", "Some polarisation reaches 1 per μm at 2.66 eV, and at 2.84 eV all of them do, a spread of 0.19 eV. The first polarisation lies at 23° from c and the last at 38° from a, 84° apart.", "Up to 10 eV, the mean ε₂, smoothed by 0.1 eV, has peaks of 3.8 at 3.4 eV and 7.9 at 6.7 eV.", "The mean index rises by 0.2276 from 656 to 486 nm, for an Abbe number of 7.4, which doesn't count, since the crystal absorbs at or near those wavelengths.", "Sunlight (AM1.5G) offers 6.1 mA/cm² above the band gap of 2.51 eV, of which a film 500 nm thick on a mirror, with no reflection at its front, absorbs 4.1 by direct transitions. With only the radiative loss of a perfect absorber with that gap, a film's efficiency would be 8.4%."]}, "run_times": {"this_property": ["HSE06 single point with band energies (20 atoms, 24 k-points, bands at 4 k-points): 26 s on 32 vCPUs (AMD EPYC).", "r²SCAN single point with independent-particle optics (20 atoms, 36 k-points, 207 bands, k·p interpolation between the k-points): 2.1 min on 4 vCPUs (AMD EPYC).", "r²SCAN single point with independent-particle optics (20 atoms, 36 k-points, 1 k-point for the optics, 59 empty bands): 33 s on 4 vCPUs (AMD EPYC).", "Together these used 25 vCPU-minutes."]}}